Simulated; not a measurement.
{"formula": "Ag2ZnSnTe3S", "space_group": "Cm", "property": "band gap", "method": {"name": "HSE06, without phonons or spin–orbit coupling, but for the values that name the coupling", "program": "dft", "known_error": "In our tests on 80 compounds of Cu or Ag, HSE06 missed the measured gap by 0.35 eV on average, and was usually too narrow."}, "notes": ["The change that spin–orbit coupling makes to the gap is from HSE06 made self-consistent with it.", "The remaining notes are on the crystal's structure and ground state.", "r²SCAN+rVV10 puts Cu's and Ag's filled d levels too high, so such a compound's gap is typically 0.6 to 1.1 eV too narrow, and can close."], "caution": "Some of these results are doubtful; see the notes after them.", "values": {"band_gap_eV": 0.46, "gap_type": "direct", "valence_top_at": "Γ", "conduction_bottom_at": "Γ", "least_direct_gap_eV": 0.46, "band_gap_with_spin_orbit_eV": 0.36, "least_direct_gap_with_spin_orbit_eV": 0.36}, "structure": {"cell": {"a": 8.418, "b": 8.656, "c": 7.628, "beta": 123.26}, "sites": [["Ag", "4b", 0, 0.2216, 0], ["Zn", "2a", 0.4659, 0, 0.4602], ["Sn", "2a", 0.9992, 0, 0.4731], ["Te", "2a", 0.6027, 0, 0.2151], ["Te", "4b", 0.1098, 0.262, 0.721], ["S", "2a", 0.1317, 0, 0.2521]], "relaxed_in": "r²SCAN+rVV10", "starting_structure": "a calculated one from the Open Quantum Materials Database"}, "ground_state": {"method": "r²SCAN+rVV10", "program": "dft", "energy_above_hull_meV_per_atom": 100, "band_gap_eV": 0.0, "band_gap_with_spin_orbit_eV": 0.0, "magnetic_order": "none"}, "notes_on_the_results": {"notes": ["In so narrow a gap the coupling may have inverted the bands, which this calculation doesn't check."]}, "run_times": {"this_property": ["HSE06 single point with band energies, 6 runs (8 atoms): from 27 s (32 k-points, bands at 2 k-points) to 58 s (32 k-points, bands at 5 k-points) on 16 vCPUs, summing to 4.2 min.", "HSE06 single point, 3 runs (8 atoms): from 44 s (32 k-points) to 84 s (75 k-points) on 16 vCPUs (AMD EPYC), summing to 3.1 min.", "HSE06+SOC single point with band energies, 5 runs (8 atoms, 45 k-points): from 2.7 min (bands at 5 k-points) to 3.9 min (bands at 17 k-points) on 32 vCPUs (AMD EPYC), summing to 16 min.", "Together these used 11 vCPU-hours."]}}